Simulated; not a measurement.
{"material": "monolayer α-In₂Se₃ (octahedral In down) on Pd(100)", "family": "contacts to monolayer semiconductors", "design": {"channel": "octa-down-In2Se3", "contact": "Pd", "face": "(100)"}, "system": "monolayer α-In₂Se₃ (octahedral In down) on Pd(100)", "channel": "α-In₂Se₃ (octahedral In down)", "contact": "Pd", "contact_structure": "fcc", "contact_face": "(100)", "method": "One unstrained sheet on a slab of the contact, relaxed in r²SCAN+rVV10 by our DFT code, with 0.1 eV of Gaussian smearing, from a structure that the learned potential PET-MAD had chosen and relaxed. The free sheet's HSE06 band edges, with spin–orbit shifts from r²SCAN in VASP, are placed by the electrostatic potential at the sheet's innermost atoms. The values are the cells' weighted mean.", "check_against_measurements": {"summary": "Against published spectra of 18 monolayers on clean conductors (such as those of Bruix et al.), hole barriers were 0.20 eV off (root mean square, and 0.64 at worst), and the change from one channel to another 0.13 eV off, while three monolayer transistors' electron barriers (Xing et al. and Liu et al.) were 0.16 to 0.63 eV under the calculated ones. The change from one contact to another is much less sure: in those spectra it was 0.23 eV off, no better than predicting no change (0.20), and in devices, mostly of thicker flakes that were calculated as one sheet, it was 0.34 eV off against 0.42, a gain that rests on one laboratory's series, with only 5 of 14 large calculated changes measured at half their size or more. One more measured contact gave no result, as its relaxation didn't settle. A later comparison, with one spectrum each of MoSSe, WSSe, PtTe₂, phosphorene, arsenene and PbI₂ (such as that of Sakano et al.), was worse: their hole barriers were 0.38 eV off (0.73 for phosphorene), and a change of channel 0.41 eV, against 0.73 for predicting none. Beyond those, only the dichalcogenides of Mo and W, PtSe₂, InSe and GaSe were compared. The other properties, the metallic compounds and most of the other contacts weren't.", "properties": {"electron barrier": {"bar": "missed, with an error of 0.23 eV in a change of contact in spectra, against 0.20 for predicting no change, though it met the bar in devices and, over all the spectra, for a change of channel", "least_change_taken_as_resolved": "0.45 eV"}, "hole barrier": {"bar": "missed, with an error of 0.23 eV in a change of contact in spectra, against 0.20 for predicting no change, though it met the bar in devices and, over all the spectra, for a change of channel", "least_change_taken_as_resolved": "0.45 eV"}}, "failed": {"a barrier's change between two contacts, against spectra": "an error in a change of 0.23 eV, against a bar of 0.40 and 0.20 for predicting no change, though it beat that against devices"}}, "limits": "This is an ideal, clean and static contact to an undoped sheet, unlike a metal that is evaporated straight onto one. The free sheet's edges are moved rigidly, which leaves out the contact's screening of the gap and the mixing of their states. Barriers read from transistors can be far lower. Only pure Fe, Co and Ni have spin, and no charge density wave is looked for, though a contact's free top layer can relax into one. The sheet can shift one thin slab's work function by up to about 0.3 eV.", "notes": ["its edges are moved with the potential at its middle, so once carriers enter a band that lies on one side, the barriers can be off by about 0.3 eV"], "caution": "Some of these results are doubtful; see the notes after them.", "definitions": "The electron barrier is the sheet's conduction edge less the Fermi level, and the hole barrier the Fermi level less its valence edge. The spacing is between the two facing planes of atoms. The work of separation parts the two without letting either relax.", "free_sheet": {"structure": "α", "lattice_A": [4.028, 4.028], "ionisation_energy_eV": 6.893, "electron_affinity_eV": 5.355}, "values": {"electron_barrier_eV": -0.123, "hole_barrier_eV": 1.661, "work_function_of_slab_underside_eV": 5.175, "vacuum_level_change_on_adding_sheet_eV": -1.041, "rigid_work_of_separation_J_per_m2": 2.019, "spacing_between_outer_planes_A": 2.051}, "cells": [{"contact_thickness": "5 planes", "contact_strains": [0.0147, -0.0236], "area_A2": 112.4, "weight": 0.5, "values": {"electron_barrier_eV": -0.12, "hole_barrier_eV": 1.658, "work_function_of_slab_underside_eV": 5.174, "vacuum_level_change_on_adding_sheet_eV": -1.037, "rigid_work_of_separation_J_per_m2": 2.012, "spacing_between_outer_planes_A": 2.054}, "largest_force_eV_per_A": 0.016, "structure_from_learned_potential": {"cell_A": [[8.056, 0.0, 0.0], [0.0, 13.953, 0.0], [0.0, 0.0, 30.868]], "symbols": ["Se", "In", "Se", "In", "Se", "Se", "In", "Se", "In", "Se", "Se", "In", "Se", "In", "Se", "Se", "In", "Se", "In", "Se", "Se", "In", "Se", "In", "Se", "Se", "In", "Se", "In", "Se", "Se", "In", "Se", "In", "Se", "Se", "In", "Se", "In", "Se", "Pd", "Pd", "Pd", "Pd", "Pd", "Pd", "Pd", "Pd", "Pd", "Pd", "Pd", "Pd", "Pd", "Pd", "Pd", "Pd", "Pd", "Pd", "Pd", "Pd", "Pd", "Pd", "Pd", "Pd", "Pd", "Pd", "Pd", "Pd", "Pd", "Pd", "Pd", "Pd", "Pd", "Pd", "Pd", "Pd", "Pd", "Pd", "Pd", "Pd", "Pd", "Pd", "Pd", "Pd", "Pd", "Pd", "Pd", "Pd", "Pd", "Pd", "Pd", "Pd", "Pd", "Pd", "Pd", "Pd", "Pd", "Pd", "Pd", "Pd", "Pd", "Pd", "Pd", "Pd", "Pd", "Pd", "Pd", "Pd", "Pd", "Pd", "Pd", "Pd", "Pd", "Pd", "Pd"], "positions_A": [[5.43, 9.335, 23.762], [5.431, 11.702, 22.63], [5.39, 11.616, 20.07], [7.462, 10.442, 18.565], [5.392, 9.404, 17.014], [9.454, 9.384, 23.704], [9.46, 11.67, 22.412], [9.424, 11.868, 19.866], [11.368, 10.438, 18.55], [9.411, 9.784, 16.568], [7.492, 12.838, 23.755], [7.428, 15.19, 22.564], [7.562, 15.049, 20.038], [9.428, 13.992, 17.326], [7.123, 12.699, 16.753], [5.428, 16.294, 23.868], [5.429, 18.667, 22.76], [5.394, 18.713, 20.22], [7.401, 17.446, 18.746], [5.396, 16.285, 17.252], [11.427, 12.839, 23.756], [11.486, 15.189, 22.558], [11.299, 15.035, 20.036], [13.461, 14.009, 18.675], [11.744, 12.694, 16.712], [9.46, 16.326, 23.806], [9.458, 18.63, 22.557], [9.435, 18.777, 20.036], [11.443, 17.433, 18.728], [9.413, 16.625, 16.984], [7.491, 19.866, 23.822], [7.431, 22.156, 22.491], [7.626, 22.047, 19.961], [9.402, 20.894, 16.855], [7.048, 19.62, 17.074], [11.424, 19.866, 23.826], [11.48, 22.158, 22.5], [11.232, 22.052, 19.976], [13.446, 21.184, 18.694], [11.767, 19.629, 17.072], [5.373, 11.134, 15.01], [5.368, 8.277, 14.881], [5.369, 5.535, 15.078], [5.372, 2.8, 14.912], [5.375, 0.002, 14.958], [2.698, 11.188, 14.895], [2.706, 8.356, 14.916], [2.673, 5.549, 14.863], [2.713, 2.806, 14.908], [2.681, 0.076, 14.872], [-0.013, 11.19, 14.896], [-0.025, 8.358, 14.919], [0.009, 5.55, 14.864], [-0.024, 2.805, 14.911], [0.009, 0.074, 14.874], [6.713, 12.558, 12.905], [6.713, 9.767, 12.905], [6.713, 6.976, 12.905], [6.713, 4.186, 12.905], [6.713, 1.395, 12.905], [4.028, 12.558, 12.905], [4.028, 9.767, 12.905], [4.028, 6.976, 12.905], [4.028, 4.186, 12.905], [4.028, 1.395, 12.905], [1.343, 12.558, 12.905], [1.343, 9.767, 12.905], [1.343, 6.976, 12.905], [1.343, 4.186, 12.905], [1.343, 1.395, 12.905], [0.0, 0.0, 10.928], [0.0, 11.162, 10.928], [0.0, 8.372, 10.928], [0.0, 5.581, 10.928], [0.0, 2.791, 10.928], [5.37, 0.0, 10.928], [5.37, 11.162, 10.928], [5.37, 8.372, 10.928], [5.37, 5.581, 10.928], [5.37, 2.791, 10.928], [2.685, 0.0, 10.928], [2.685, 11.162, 10.928], [2.685, 8.372, 10.928], [2.685, 5.581, 10.928], [2.685, 2.791, 10.928], [1.343, 1.395, 8.952], [1.343, 12.558, 8.952], [1.343, 9.767, 8.952], [1.343, 6.976, 8.952], [1.343, 4.186, 8.952], [6.713, 1.395, 8.952], [6.713, 12.558, 8.952], [6.713, 9.767, 8.952], [6.713, 6.976, 8.952], [6.713, 4.186, 8.952], [4.028, 1.395, 8.952], [4.028, 12.558, 8.952], [4.028, 9.767, 8.952], [4.028, 6.976, 8.952], [4.028, 4.186, 8.952], [2.685, 2.791, 7.0], [2.685, 0.0, 7.0], [2.685, 11.162, 7.0], [2.685, 8.372, 7.0], [2.685, 5.581, 7.0], [0.0, 2.791, 7.0], [0.0, 0.0, 7.0], [0.0, 11.162, 7.0], [0.0, 8.372, 7.0], [0.0, 5.581, 7.0], [5.37, 2.791, 7.0], [5.37, 0.0, 7.0], [5.37, 11.162, 7.0], [5.37, 8.372, 7.0], [5.37, 5.581, 7.0]]}, "structure_after_dft": {"cell_A": [[8.056, 0.0, 0.0], [0.0, 13.953, 0.0], [0.0, 0.0, 30.868]], "symbols": ["Se", "In", "Se", "In", "Se", "Se", "In", "Se", "In", "Se", "Se", "In", "Se", "In", "Se", "Se", "In", "Se", "In", "Se", "Se", "In", "Se", "In", "Se", "Se", "In", "Se", "In", "Se", "Se", "In", "Se", "In", "Se", "Se", "In", "Se", "In", "Se", "Pd", "Pd", "Pd", "Pd", "Pd", "Pd", "Pd", "Pd", "Pd", "Pd", "Pd", "Pd", "Pd", "Pd", "Pd", "Pd", "Pd", "Pd", "Pd", "Pd", "Pd", "Pd", "Pd", "Pd", "Pd", "Pd", "Pd", "Pd", "Pd", "Pd", "Pd", "Pd", "Pd", "Pd", "Pd", "Pd", "Pd", "Pd", "Pd", "Pd", "Pd", "Pd", "Pd", "Pd", "Pd", "Pd", "Pd", "Pd", "Pd", "Pd", "Pd", "Pd", "Pd", "Pd", "Pd", "Pd", "Pd", "Pd", "Pd", "Pd", "Pd", "Pd", "Pd", "Pd", "Pd", "Pd", "Pd", "Pd", "Pd", "Pd", "Pd", "Pd", "Pd", "Pd", "Pd"], "positions_A": [[5.41, 9.326, 23.768], [5.409, 11.691, 22.612], [5.392, 11.63, 20.065], [7.459, 10.457, 18.554], [5.392, 9.408, 17.005], [9.436, 9.383, 23.699], [9.437, 11.668, 22.398], [9.422, 11.876, 19.867], [11.377, 10.456, 18.543], [9.411, 9.73, 16.609], [7.47, 12.836, 23.742], [7.41, 15.179, 22.534], [7.537, 15.056, 20.015], [9.421, 14.02, 17.268], [7.126, 12.7, 16.783], [5.408, 16.282, 23.849], [5.407, 18.66, 22.742], [5.389, 18.714, 20.206], [7.399, 17.462, 18.723], [5.391, 16.323, 17.213], [11.404, 12.837, 23.742], [11.464, 15.18, 22.532], [11.299, 15.058, 20.015], [13.442, 14.026, 18.615], [11.727, 12.699, 16.768], [9.436, 16.327, 23.777], [9.436, 18.635, 22.53], [9.421, 18.81, 20.019], [11.433, 17.46, 18.708], [9.409, 16.642, 16.989], [7.469, 19.861, 23.81], [7.413, 22.156, 22.489], [7.605, 22.058, 19.974], [9.405, 20.893, 16.777], [7.072, 19.657, 17.086], [11.4, 19.861, 23.811], [11.461, 22.157, 22.491], [11.239, 22.061, 19.98], [13.445, 21.18, 18.682], [11.747, 19.666, 17.083], [5.372, 11.188, 15.002], [5.372, 8.319, 14.854], [5.373, 5.553, 15.036], [5.372, 2.794, 14.869], [5.374, 0.012, 14.901], [2.698, 11.18, 14.864], [2.716, 8.369, 14.882], [2.695, 5.533, 14.834], [2.712, 2.787, 14.892], [2.698, 0.053, 14.857], [-0.012, 11.178, 14.864], [-0.027, 8.37, 14.885], [-0.007, 5.536, 14.832], [-0.023, 2.79, 14.896], [-0.009, 0.057, 14.856], [6.713, 12.558, 12.888], [6.713, 9.767, 12.888], [6.713, 6.976, 12.888], [6.713, 4.186, 12.888], [6.713, 1.395, 12.888], [4.028, 12.558, 12.888], [4.028, 9.767, 12.888], [4.028, 6.976, 12.888], [4.028, 4.186, 12.888], [4.028, 1.395, 12.888], [1.343, 12.558, 12.888], [1.343, 9.767, 12.888], [1.343, 6.976, 12.888], [1.343, 4.186, 12.888], [1.343, 1.395, 12.888], [0.0, 0.0, 10.927], [0.0, 11.162, 10.927], [0.0, 8.372, 10.927], [0.0, 5.581, 10.927], [0.0, 2.791, 10.927], [5.37, 0.0, 10.927], [5.37, 11.162, 10.927], [5.37, 8.372, 10.927], [5.37, 5.581, 10.927], [5.37, 2.791, 10.927], [2.685, 0.0, 10.927], [2.685, 11.162, 10.927], [2.685, 8.372, 10.927], [2.685, 5.581, 10.927], [2.685, 2.791, 10.927], [1.343, 1.395, 8.978], [1.343, 12.558, 8.978], [1.343, 9.767, 8.978], [1.343, 6.976, 8.978], [1.343, 4.186, 8.978], [6.713, 1.395, 8.978], [6.713, 12.558, 8.978], [6.713, 9.767, 8.978], [6.713, 6.976, 8.978], [6.713, 4.186, 8.978], [4.028, 1.395, 8.978], [4.028, 12.558, 8.978], [4.028, 9.767, 8.978], [4.028, 6.976, 8.978], [4.028, 4.186, 8.978], [2.685, 2.791, 7.042], [2.685, 0.0, 7.042], [2.685, 11.162, 7.042], [2.685, 8.372, 7.042], [2.685, 5.581, 7.042], [0.0, 2.791, 7.042], [0.0, 0.0, 7.042], [0.0, 11.162, 7.042], [0.0, 8.372, 7.042], [0.0, 5.581, 7.042], [5.37, 2.791, 7.042], [5.37, 0.0, 7.042], [5.37, 11.162, 7.042], [5.37, 8.372, 7.042], [5.37, 5.581, 7.042]]}}, {"contact_thickness": "6 planes", "contact_strains": [0.0147, -0.0236], "area_A2": 112.4, "weight": 0.5, "values": {"electron_barrier_eV": -0.126, "hole_barrier_eV": 1.663, "work_function_of_slab_underside_eV": 5.176, "vacuum_level_change_on_adding_sheet_eV": -1.046, "rigid_work_of_separation_J_per_m2": 2.025, "spacing_between_outer_planes_A": 2.049}, "largest_force_eV_per_A": 0.011, "structure_from_learned_potential": {"cell_A": [[8.056, 0.0, 0.0], [0.0, 13.953, 0.0], [0.0, 0.0, 32.84]], "symbols": ["Se", "In", "Se", "In", "Se", "Se", "In", "Se", "In", "Se", "Se", "In", "Se", "In", "Se", "Se", "In", "Se", "In", "Se", "Se", "In", "Se", "In", "Se", "Se", "In", "Se", "In", "Se", "Se", "In", "Se", "In", "Se", "Se", "In", "Se", "In", "Se", "Pd", "Pd", "Pd", "Pd", "Pd", "Pd", "Pd", "Pd", "Pd", "Pd", "Pd", "Pd", "Pd", "Pd", "Pd", "Pd", "Pd", "Pd", "Pd", "Pd", "Pd", "Pd", "Pd", "Pd", "Pd", "Pd", "Pd", "Pd", "Pd", "Pd", "Pd", "Pd", "Pd", "Pd", "Pd", "Pd", "Pd", "Pd", "Pd", "Pd", "Pd", "Pd", "Pd", "Pd", "Pd", "Pd", "Pd", "Pd", "Pd", "Pd", "Pd", "Pd", "Pd", "Pd", "Pd", "Pd", "Pd", "Pd", "Pd", "Pd", "Pd", "Pd", "Pd", "Pd", "Pd", "Pd", "Pd", "Pd", "Pd", "Pd", "Pd", "Pd", "Pd", "Pd", "Pd", "Pd", "Pd", "Pd", "Pd", "Pd", "Pd", "Pd", "Pd", "Pd", "Pd", "Pd", "Pd", "Pd", "Pd", "Pd"], "positions_A": [[6.009, 12.837, 25.729], [6.071, 15.187, 24.531], [5.902, 15.044, 22.008], [8.058, 14.015, 20.641], [6.335, 12.698, 18.709], [10.128, 12.837, 25.731], [10.067, 15.187, 24.532], [10.218, 15.045, 22.007], [12.079, 13.99, 19.3], [9.769, 12.697, 18.708], [8.069, 16.292, 25.84], [8.068, 18.666, 24.734], [8.067, 18.712, 22.194], [10.077, 17.445, 20.71], [8.068, 16.293, 19.224], [6.008, 19.864, 25.802], [6.065, 22.158, 24.481], [5.835, 22.047, 21.955], [8.06, 21.188, 20.679], [6.396, 19.63, 19.049], [12.099, 16.324, 25.775], [12.098, 18.63, 24.53], [12.098, 18.782, 22.008], [14.116, 17.442, 20.707], [12.093, 16.623, 18.957], [10.132, 19.863, 25.798], [10.071, 22.159, 24.479], [10.283, 22.054, 21.951], [12.093, 20.897, 18.832], [9.736, 19.635, 19.055], [8.068, 23.29, 25.747], [8.068, 25.651, 24.604], [8.056, 25.574, 22.044], [10.128, 24.394, 20.533], [8.051, 23.358, 18.993], [12.097, 23.337, 25.688], [12.094, 25.62, 24.391], [12.084, 25.818, 21.845], [14.033, 24.39, 20.54], [12.082, 23.733, 18.552], [5.38, 11.188, 16.872], [5.396, 8.36, 16.892], [5.359, 5.55, 16.839], [5.397, 2.807, 16.883], [5.364, 0.076, 16.847], [2.669, 11.186, 16.871], [2.664, 8.356, 16.892], [2.694, 5.55, 16.841], [2.66, 2.804, 16.884], [2.691, 0.071, 16.847], [-0.004, 11.135, 16.987], [0.003, 8.28, 16.857], [-0.0, 5.538, 17.057], [0.001, 2.803, 16.884], [-0.001, 0.002, 16.934], [6.713, 12.558, 14.882], [6.713, 9.767, 14.882], [6.713, 6.976, 14.882], [6.713, 4.186, 14.882], [6.713, 1.395, 14.882], [4.028, 12.558, 14.882], [4.028, 9.767, 14.882], [4.028, 6.976, 14.882], [4.028, 4.186, 14.882], [4.028, 1.395, 14.882], [1.343, 12.558, 14.882], [1.343, 9.767, 14.882], [1.343, 6.976, 14.882], [1.343, 4.186, 14.882], [1.343, 1.395, 14.882], [0.0, 0.0, 12.902], [0.0, 11.162, 12.902], [0.0, 8.372, 12.902], [0.0, 5.581, 12.902], [0.0, 2.791, 12.902], [5.37, 0.0, 12.902], [5.37, 11.162, 12.902], [5.37, 8.372, 12.902], [5.37, 5.581, 12.902], [5.37, 2.791, 12.902], [2.685, 0.0, 12.902], [2.685, 11.162, 12.902], [2.685, 8.372, 12.902], [2.685, 5.581, 12.902], [2.685, 2.791, 12.902], [1.343, 1.395, 10.926], [1.343, 12.558, 10.926], [1.343, 9.767, 10.926], [1.343, 6.976, 10.926], [1.343, 4.186, 10.926], [6.713, 1.395, 10.926], [6.713, 12.558, 10.926], [6.713, 9.767, 10.926], [6.713, 6.976, 10.926], [6.713, 4.186, 10.926], [4.028, 1.395, 10.926], [4.028, 12.558, 10.926], [4.028, 9.767, 10.926], [4.028, 6.976, 10.926], [4.028, 4.186, 10.926], [2.685, 2.791, 8.952], [2.685, 0.0, 8.952], [2.685, 11.162, 8.952], [2.685, 8.372, 8.952], [2.685, 5.581, 8.952], [0.0, 2.791, 8.952], [0.0, 0.0, 8.952], [0.0, 11.162, 8.952], [0.0, 8.372, 8.952], [0.0, 5.581, 8.952], [5.37, 2.791, 8.952], [5.37, 0.0, 8.952], [5.37, 11.162, 8.952], [5.37, 8.372, 8.952], [5.37, 5.581, 8.952], [4.028, 4.186, 7.0], [4.028, 1.395, 7.0], [4.028, 12.558, 7.0], [4.028, 9.767, 7.0], [4.028, 6.976, 7.0], [1.343, 4.186, 7.0], [1.343, 1.395, 7.0], [1.343, 12.558, 7.0], [1.343, 9.767, 7.0], [1.343, 6.976, 7.0], [6.713, 4.186, 7.0], [6.713, 1.395, 7.0], [6.713, 12.558, 7.0], [6.713, 9.767, 7.0], [6.713, 6.976, 7.0]]}, "structure_after_dft": {"cell_A": [[8.056, 0.0, 0.0], [0.0, 13.953, 0.0], [0.0, 0.0, 32.84]], "symbols": ["Se", "In", "Se", "In", "Se", "Se", "In", "Se", "In", "Se", "Se", "In", "Se", "In", "Se", "Se", "In", "Se", "In", "Se", "Se", "In", "Se", "In", "Se", "Se", "In", "Se", "In", "Se", "Se", "In", "Se", "In", "Se", "Se", "In", "Se", "In", "Se", "Pd", "Pd", "Pd", "Pd", "Pd", "Pd", "Pd", "Pd", "Pd", "Pd", "Pd", "Pd", "Pd", "Pd", "Pd", "Pd", "Pd", "Pd", "Pd", "Pd", "Pd", "Pd", "Pd", "Pd", "Pd", "Pd", "Pd", "Pd", "Pd", "Pd", "Pd", "Pd", "Pd", "Pd", "Pd", "Pd", "Pd", "Pd", "Pd", "Pd", "Pd", "Pd", "Pd", "Pd", "Pd", "Pd", "Pd", "Pd", "Pd", "Pd", "Pd", "Pd", "Pd", "Pd", "Pd", "Pd", "Pd", "Pd", "Pd", "Pd", "Pd", "Pd", "Pd", "Pd", "Pd", "Pd", "Pd", "Pd", "Pd", "Pd", "Pd", "Pd", "Pd", "Pd", "Pd", "Pd", "Pd", "Pd", "Pd", "Pd", "Pd", "Pd", "Pd", "Pd", "Pd", "Pd", "Pd", "Pd", "Pd", "Pd"], "positions_A": [[6.003, 12.842, 25.706], [6.063, 15.186, 24.5], [5.911, 15.058, 21.982], [8.056, 14.026, 20.584], [6.328, 12.703, 18.745], [10.124, 12.842, 25.706], [10.066, 15.185, 24.499], [10.206, 15.056, 21.98], [12.083, 14.025, 19.238], [9.784, 12.701, 18.742], [8.064, 16.287, 25.815], [8.064, 18.665, 24.71], [8.06, 18.715, 22.174], [10.069, 17.463, 20.685], [8.06, 16.321, 19.182], [6.001, 19.866, 25.776], [6.06, 22.161, 24.455], [5.848, 22.06, 21.94], [8.059, 21.182, 20.648], [6.37, 19.662, 19.05], [12.091, 16.332, 25.744], [12.092, 18.639, 24.497], [12.088, 18.81, 21.985], [14.106, 17.463, 20.683], [12.086, 16.646, 18.956], [10.126, 19.867, 25.775], [10.068, 22.161, 24.453], [10.273, 22.06, 21.938], [12.085, 20.892, 18.748], [9.745, 19.661, 19.05], [8.064, 23.283, 25.732], [8.064, 25.648, 24.578], [8.059, 25.582, 22.03], [10.128, 24.412, 20.516], [8.058, 23.364, 18.972], [12.091, 23.34, 25.663], [12.091, 25.625, 24.365], [12.087, 25.829, 21.833], [14.044, 24.411, 20.515], [12.085, 23.683, 18.57], [5.383, 11.181, 16.836], [5.4, 8.37, 16.853], [5.378, 5.533, 16.803], [5.396, 2.788, 16.866], [5.382, 0.055, 16.828], [2.673, 11.18, 16.836], [2.657, 8.369, 16.854], [2.678, 5.534, 16.803], [2.66, 2.788, 16.867], [2.675, 0.056, 16.827], [0.0, 11.187, 16.97], [0.001, 8.317, 16.826], [0.0, 5.55, 17.013], [0.0, 2.797, 16.842], [0.001, 0.014, 16.874], [6.713, 12.558, 14.858], [6.713, 9.767, 14.858], [6.713, 6.976, 14.858], [6.713, 4.186, 14.858], [6.713, 1.395, 14.858], [4.028, 12.558, 14.858], [4.028, 9.767, 14.858], [4.028, 6.976, 14.858], [4.028, 4.186, 14.858], [4.028, 1.395, 14.858], [1.343, 12.558, 14.858], [1.343, 9.767, 14.858], [1.343, 6.976, 14.858], [1.343, 4.186, 14.858], [1.343, 1.395, 14.858], [0.0, 0.0, 12.894], [0.0, 11.162, 12.894], [0.0, 8.372, 12.894], [0.0, 5.581, 12.894], [0.0, 2.791, 12.894], [5.37, 0.0, 12.894], [5.37, 11.162, 12.894], [5.37, 8.372, 12.894], [5.37, 5.581, 12.894], [5.37, 2.791, 12.894], [2.685, 0.0, 12.894], [2.685, 11.162, 12.894], [2.685, 8.372, 12.894], [2.685, 5.581, 12.894], [2.685, 2.791, 12.894], [1.343, 1.395, 10.942], [1.343, 12.558, 10.942], [1.343, 9.767, 10.942], [1.343, 6.976, 10.942], [1.343, 4.186, 10.942], [6.713, 1.395, 10.942], [6.713, 12.558, 10.942], [6.713, 9.767, 10.942], [6.713, 6.976, 10.942], [6.713, 4.186, 10.942], [4.028, 1.395, 10.942], [4.028, 12.558, 10.942], [4.028, 9.767, 10.942], [4.028, 6.976, 10.942], [4.028, 4.186, 10.942], [2.685, 2.791, 8.994], [2.685, 0.0, 8.994], [2.685, 11.162, 8.994], [2.685, 8.372, 8.994], [2.685, 5.581, 8.994], [0.0, 2.791, 8.994], [0.0, 0.0, 8.994], [0.0, 11.162, 8.994], [0.0, 8.372, 8.994], [0.0, 5.581, 8.994], [5.37, 2.791, 8.994], [5.37, 0.0, 8.994], [5.37, 11.162, 8.994], [5.37, 8.372, 8.994], [5.37, 5.581, 8.994], [4.028, 4.186, 7.056], [4.028, 1.395, 7.056], [4.028, 12.558, 7.056], [4.028, 9.767, 7.056], [4.028, 6.976, 7.056], [1.343, 4.186, 7.056], [1.343, 1.395, 7.056], [1.343, 12.558, 7.056], [1.343, 9.767, 7.056], [1.343, 6.976, 7.056], [6.713, 4.186, 7.056], [6.713, 1.395, 7.056], [6.713, 12.558, 7.056], [6.713, 9.767, 7.056], [6.713, 6.976, 7.056]]}}], "notes_on_the_results": {"notes": ["in the first cell, the atoms of the sheet's lowest plane lie from 1.72 to 2.32 Å over the contact's top plane, and the barriers are means over places that differ by up to 0.29 eV", "in the second cell, the atoms of the sheet's lowest plane lie from 1.71 to 2.32 Å over the contact's top plane, and the barriers are means over places that differ by up to 0.29 eV", "the sheet is polar, so its ionisation energy and affinity are those of the side that faces the contact; on the free sheet's far side the vacuum level differs from that side's by −1.36 eV, in r²SCAN", "in the slab's own method the sheet's conduction edge lies at −0.25 eV from the Fermi level, so with 0.1 eV of smearing electrons enter that band and hold the Fermi level there; the electron barrier uses HSE06's edge with its spin–orbit shift, which lies at +0.13 eV from that one", "a bond in the sheet has changed by over 10%, so the barriers only say where the free sheet's edges would lie"]}, "run_times": ["starting structure from the learned potential PET-MAD, 2 runs (115 to 130 atoms): 174 to 176 s each on 16 vCPUs (AMD EPYC).", "r²SCAN+rVV10 relaxation in our DFT code, 2 runs (115 to 130 atoms): 673 to 852 s each on 60 vCPUs (AMD EPYC).", "r²SCAN+rVV10 single point in our DFT code, 2 runs (115 to 130 atoms): 210 to 231 s each on 60 vCPUs (AMD EPYC).", "r²SCAN+rVV10 single points on the whole and its two parts in our DFT code, 2 runs (115 to 130 atoms): 236 to 409 s each on 60 vCPUs (AMD EPYC, Intel Xeon)."]}